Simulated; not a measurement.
{"formula": "Rb3La3ZrSe8", "space_group": "R-3m", "property": "refractive index and optical absorption", "method": {"name": "r²SCAN+rVV10 by independent particles, moved to HSE06's gap, without excitons, local fields, phonons or spin–orbit coupling", "program": "dft", "known_error": "In our tests on 54 crystals with direct gaps over 1.2 eV, it missed the refractive index measured below the gap by 3% on average, while Abbe numbers were about a quarter too high, and absorption near the edge was often only half the measured."}, "notes": ["r²SCAN+rVV10 misplaces the f levels of La, so the transitions from or to them are unreliable.", "The onsets share the error of HSE06's gap. In our tests on 150 semiconductors to which it gave 1 to 4 eV, HSE06 missed the measured gap by 0.3 eV on average, and was up to about 1 eV too narrow in ionic ones.", "The remaining notes are on the crystal's structure and ground state.", "The gap in r²SCAN+rVV10 is typically 20 to 30% too narrow, by our tests."], "caution": "Some of these results are doubtful; see the notes after them.", "structure": {"cell": {"a": 8.611, "c": 24.04}, "sites": [["Rb", "9d", 0.5, 0, 0.5], ["La", "9e", 0.5, 0, 0], ["Zr", "3a", 0, 0, 0], ["Se", "6c", 0, 0, 0.2645], ["Se", "18h", 0.1524, 0.8476, 0.0638]], "relaxed_in": "r²SCAN+rVV10", "starting_structure": "a calculated one from the Alexandria database"}, "values": {"refractive_index_at_long_wavelengths": 2.3, "electronic_permittivity": 5.3, "refractive_index_at_589_nm": 2.52, "refractive_index_at_589_nm_by_polarisation": {"across c": 2.6, "along c": 2.33}, "birefringence_at_long_wavelengths": 0.184, "birefringence_at_589_nm": 0.277, "abbe_number": null, "onset_of_direct_absorption_at_1_per_μm_eV": 2.73, "onset_above_band_gap_eV": 0.27, "onset_of_direct_absorption_at_10_per_μm_eV": 2.99, "direct_absorption_at_589_nm_per_μm": 0, "efficiency_of_an_ideal_solar_cell_0.5_μm_thick_by_direct_absorption_percent": 8.8}, "ground_state": {"method": "r²SCAN+rVV10", "program": "dft", "energy_above_hull_meV_per_atom": 31, "magnetic_order": "none"}, "notes_on_the_results": {"notes": ["Every transition is moved up by 0.43 eV, which makes the least direct gap 2.46 eV, as in HSE06. That is also its band gap.", "The transition across r²SCAN+rVV10's least direct gap, at Γ, is weak: its Kane energy 2|p|²/m is 0.13 eV, as a mean over polarisations (0.20 across c and 0.00 along c). That is summed over the 2 transitions within about 0.03 eV of the lowest. The first transition at that point whose mean Kane energy is 1 eV or more lies 0.42 eV higher.", "Some polarisation reaches 1 per μm at 2.67 eV, and at 2.77 eV all of them do, a spread of 0.10 eV. By axis, it is first reached at 2.67 eV across c and 2.77 eV along c.", "Up to 9 eV, the mean ε₂, smoothed by 0.1 eV, has peaks of 5.5 at 3.2 eV, 5.0 at 4.4 eV and 7.0 at 6.6 eV.", "The mean index rises by 0.2548 from 656 to 486 nm, for an Abbe number of 6.0, which doesn't count, since the crystal absorbs at or near those wavelengths.", "Sunlight (AM1.5G) offers 6.7 mA/cm² above the band gap of 2.46 eV, of which a film 500 nm thick on a mirror, with no reflection at its front, absorbs 4.5. With only the radiative loss of a perfect absorber with that gap, a film's efficiency would be 8.8%.", "Spin–orbit coupling, which is left out, narrows the least direct gap by 0.16 eV, and may move the onsets by as much."]}, "run_times": {"this_property": ["HSE06 single point with band energies (15 atoms, 25 k-points, bands at 3 k-points): 50 s on 16 vCPUs (Intel Xeon).", "r²SCAN+rVV10 single point with independent-particle optics (15 atoms, 50 k-points, 229 bands, k·p interpolation between the k-points): 3.3 min on 4 vCPUs (Intel Xeon).", "r²SCAN+rVV10 single point with independent-particle optics (15 atoms, 50 k-points, 1 k-point for the optics, 72 empty bands): 90 s on 4 vCPUs (Intel Xeon).", "Together these used 33 vCPU-minutes."]}}